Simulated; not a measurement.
{"formula": "PdAg3Au2", "space_group": "P6/mmm", "property": "plasma frequency and Fermi velocity", "method": {"name": "r²SCAN", "program": "The DFT code and BoltzTraP2 26.3.1", "known_error": "In our tests on 28 metals, its plasma frequencies missed the measured ones by 13% in the median and were mostly too high, most of all in the magnets Fe and FeSn, at 1.7 and 2.6 times the measured."}, "notes": ["BoltzTraP2 interpolated the bands from 576 irreducible k-points. The sums over the Fermi surface are at 300 K, without spin–orbit coupling. The plasma frequency is Drude's, unscreened. All electrons are taken to have one mean free path λ, which isn't calculated. Correlations that make electrons heavier are left out."], "structure": {"cell": {"a": 9.273, "c": 2.765}, "sites": [["Pd", "2c", "1/3", "2/3", 0], ["Ag", "6l", 0.1678, 0.3356, 0], ["Au", "1b", 0, 0, 0.5], ["Au", "3g", 0.5, 0, 0.5]], "relaxed_in": "r²SCAN", "starting_structure": "a calculated one from the Alexandria database"}, "values": {"plasma_frequency_eV": 6.31, "rms_fermi_velocity_1e5_m_per_s": 9.57, "resistivity_times_mean_free_path_1e-16_ohm_m2": 12.1, "lowest_plasma_frequency_eV": 5.21, "highest_plasma_frequency_eV": 8.07, "resistivity_times_mean_free_path_along_best_axis_1e-16_ohm_m2": 7.38, "resistivity_times_mean_free_path_along_worst_axis_1e-16_ohm_m2": 17.7}, "ground_state": {"method": "r²SCAN", "program": "dft", "energy_above_hull_meV_per_atom": 93, "magnetic_order": "none"}, "notes_on_the_results": {"notes": ["The plasma frequency is 5.21 eV in the ab plane and 8.07 along c, with a root mean square of 6.31. On their own k-mesh, these sums have 0.29 states per eV and atom at the Fermi level.", "The resistivity times λ is 17.7 × 10⁻¹⁶ Ω m² in the ab plane and 7.38 along c, with a harmonic mean of 12.1."]}, "run_times": {"this_property": ["r²SCAN single point with band energies (12 atoms, 350 k-points, bands at 45 k-points): 56 s on 4 vCPUs (Intel Xeon).", "r²SCAN single point with band energies, 6 runs (12 atoms, 350 k-points): from 16 s (bands at 104 k-points) to 36 s (bands at 320 k-points) on 16 vCPUs, summing to 2.9 min.", "BoltzTraP2, band interpolation and Boltzmann transport, 4 runs (12 atoms, 11 bands): from 20 s (45 irreducible k-points) to 30 s (104 irreducible k-points) on 4 vCPUs (Intel Xeon), summing to 1.8 min.", "Together these used 57 vCPU-minutes."]}}